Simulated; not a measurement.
{"formula": "AgMg2AlSe4", "space_group": "I-42m", "property": "point defect", "of": {"defect": "N on Se's site"}, "method": {"name": "DD-RSH-CAM supercell at one k-point, with the atoms held where r²SCAN+rVV10 left them after a search in PBEsol, and corrected for its size", "program": "VASP 6.6.1, with our DFT code for the band gap and the permittivities, and pydefect 0.10.1 for the correction", "known_error": "Four deep acceptors' levels were 0.4 to 1.2 eV deeper than measured."}, "notes": ["Charges from +3 to −1 were calculated, in a supercell of 48 atoms whose images lie 11.0 Å apart. There, at one mean-value k-point, away from Γ, VASP relaxed 15 defect structures with PBEsol, and then, with r²SCAN+rVV10, the best at each charge that the defect held. A relaxation stops, often at its first step in the second functional, once it is predicted to gain under 4 meV more in the first or 8 meV in the second, and that gain is counted. One that runs out of steps may have up to 50 meV left. The size correction (after Kumagai and Oba) uses a static permittivity of 7.2 to 7.4 by axis.", "Only the nearest neighbours are listed, so longer bonds may be left out.", "The remaining notes are on the crystal's structure and ground state.", "r²SCAN+rVV10 puts Cu's and Ag's filled d levels too high, so such a compound's gap is typically 0.6 to 1.1 eV too narrow, and can close."], "caution": "Some of these results are doubtful; see the notes after them.", "structure": {"cell": {"a": 5.972, "c": 11.287}, "sites": [["Ag", "2a", 0, 0, 0], ["Mg", "4d", 0, 0.5, 0.25], ["Al", "2b", 0, 0, 0.5], ["Se", "8i", 0.2305, 0.2305, 0.3775]], "relaxed_in": "r²SCAN+rVV10", "starting_structure": "a calculated one from the Alexandria database"}, "values": {"host_band_gap_eV": 3.7, "stable_charges": [0, -1], "further_charges_may_be_stable": true, "transition_levels": [{"charges": "0/-1", "above_valence_band_eV": 0.93, "below_conduction_band_eV": 2.76}]}, "ground_state": {"method": "r²SCAN+rVV10", "program": "our DFT code", "energy_above_hull_meV_per_atom": 10, "magnetic_order": "none"}, "notes_on_the_results": {"notes": ["VASP then ran DD-RSH-CAM on three of the defect's structures and on the perfect cell, with the atoms held. Those are the states that were stable in r²SCAN or might become so, and the hybrid hasn't tested any other charge. The valence-band top is the perfect cell's highest level, moved by r²SCAN's step from its k-point to the true top, and the gap of 3.7 eV is DD-RSH-CAM's by our DFT code. DD-RSH-CAM's share of exact exchange falls from 100% at short range to 20% at long range, which is the inverse of the crystal's electronic permittivity, and is half way between at 0.4 Å.", "As the Fermi level rises through the gap, the defect's charge goes from 0 to −1. (0/−1) lies 0.93 eV above the valence-band top and 2.76 eV below the conduction-band bottom. No positive state was found to be stable in the gap (but no starting structure put a second hole into the first one's distortion).", "Counting from the valence-band top, the study from r²SCAN+rVV10's energies, in HSE06's gap of 2.9 eV, has (0/−1) at 0.74 eV. That puts (0/−1) 2.17 eV below HSE06's conduction-band bottom. That study's energy at a charge of 0 isn't plain r²SCAN's, whose self-interaction tends to spread a carrier. The trapped hole's energy is taken from its orbital, as calculated in the same structure without that carrier.", "At a charge of −1, it has 1 Al at 1.81 Å, 2 Mg at 2.02 Å and 1 Ag at 2.27 Å, where Se had 1 Al at 2.39 Å, 2 Mg at 2.56 Å and 1 Ag at 2.66 Å. At a charge of 0, with one unpaired electron and 58% of the atoms' spin on one N, it has 1 Al at 1.86 Å, 2 Mg at 2.10 Å and 1 Ag at 2.22 Å, where Se had 1 Al at 2.39 Å, 2 Mg at 2.56 Å and 1 Ag at 2.66 Å.", "At a charge of 0, DD-RSH-CAM leaves a force of 0.9 eV/Å, net of any in the perfect cell, on an atom, so that state might gain up to some tenths of an eV by relaxing. With self-interaction taken out, the study in r²SCAN traps a hole 0.74 eV from the valence-band top, at a charge of 0. Methods can differ by half an eV or more on such a carrier, even on one structure."]}, "run_times": {"this_property": ["Our DFT code, r²SCAN DFPT permittivity and Born charges with their ground state (8 atoms, 75 k-points, further k-points of its own for the field's response): 30 s on 4 vCPUs (Intel Xeon Platinum 8488C).", "Our DFT code, RPA@r²SCAN dielectric matrix at one q-point with its ground state (8 atoms, 4 k-points, 840 empty bands, 150 eV screening cutoff): 21 s on 16 vCPUs (AMD EPYC).", "Our DFT code, DD-RSH-CAM single point (8 atoms, 75 k-points): 43 s on 16 vCPUs (AMD EPYC).", "Our DFT code, DD-RSH-CAM's screened stand-in single point with band energies (8 atoms, 75 k-points, bands at 1 k-point): 55 s on 16 vCPUs (AMD EPYC).", "Our DFT code, r²SCAN single point, 2 runs (8 atoms): 6 s (75 k-points) and 15 s (200 k-points) on 4 vCPUs (Intel Xeon).", "Our DFT code, r²SCAN single point with band energies, 3 runs (8 atoms): from 6 s (75 k-points, bands at 10 k-points) to 13 s (75 k-points, bands at 50 k-points) on 4 vCPUs (Intel Xeon), summing to 28 s.", "Our DFT code, HSE06 single point with band energies (8 atoms, 75 k-points, bands at 1 k-point): 47 s on 16 vCPUs (AMD EPYC).", "Our DFT code, r²SCAN DFPT Γ-point phonons, permittivity and Born charges with their ground state (8 atoms, 75 k-points, further k-points of its own for the field's response): 67 s on 4 vCPUs (Intel Xeon 6975P-C).", "pydefect, finite-size charge corrections, 23 runs: 2 to 4 s each on 4 vCPUs (AMD EPYC), summing to 75 s.", "Its runs, timed or not, include those on the perfect crystal, and the semilocal search for the defect's structures."]}}